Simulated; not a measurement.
{"material": "amorphous B₃₇Si₃₂Y₃₁ oxide", "nominal_atomic_percent": {"B": 13.91, "O": 62.41, "Si": 12.03, "Y": 11.65}, "how_its_cells_were_made": "The learned potential PET-MAD-S 1.6 cooled 6 melts of about 102 atoms (starting temperature 3600 to 4400 K) at 100 to 120 K/ps, with its pressure corrected to DFT's, to 45% of their starting temperature, and then to 300 K in a few ps. VASP, in r²SCAN+rVV10 without spin, then relaxed each glass's atoms and volume at 0 K. Springs kept the hot anions from pairing. So fast a quench leaves more disorder than a real glass has, and the composition may really crystallise or unmix.", "caution": "Some of these results are doubtful; see the notes after them.", "cells": 6, "density": {"method": "The volume that VASP's r²SCAN+rVV10 gave after the learned potential's quench.", "known_error": "It was 4% from the measured density (root mean square) in 45 oxide glasses and dense films.", "g_per_cm3": 3.34}, "thermal_conductivity": {"method": "Calculated by the harmonic theory of Allen and Feldman, in r²SCAN+rVV10 without spin, by our plane-wave PAW DFT code. That relaxed each cell's atoms again at its volume, to 0.003 eV/Å, and found its force constants by perturbation theory, at 500 eV and Γ. They were interpolated to 4×4×4 wavevectors, with the long-ranged forces of the Born charges. A mode's diffusivity sums its couplings to the others by the heat flux, and we gave that sum's delta function a Gaussian's standard deviation of 1.4 to 1.5 meV, which is four spacings of the lower half of the modes. The modes have Bose–Einstein statistics, and the structure is frozen at every temperature. Anharmonicity, the long free paths of sound waves, any electrons' heat and a film's interfaces are left out.", "known_error": "It usually reads low, and it failed its check on films. For about 55 bulk oxide glasses at room temperature, it gave a median 0.8 of the measured value, and 0.65 to 1.1 for eight in ten. About a quarter of those were measured as diffusivities, which we multiplied by our own heat capacities. For 19 oxide and nitride films the median was 0.8 too, but that range was 0.5 to 1.6, and it predicted the changes between one laboratory's films no better than assuming none. In–Zn and In–Ga–Zn oxides read 0.45 to 0.75, and no oxide of Hf or Zr could be checked. Other temperatures are nearly unchecked, and the cold values can be much lower still, as Si₃N₄'s was at 100 K.", "numerical_tests": "In tests on three to fourteen oxide cells each, other k-points, a higher cutoff or HSE06 moved the value at 300 K by under 2%. Twice the atoms moved Al₂O₃'s by 2%, and SiO₂'s by −1 ± 8%. VASP's force constants, with our own sum, agreed within 3% in two cells.", "cautions": ["Some of these results are doubtful; see the notes after them."], "at_300_k_w_per_m_k": 0.652, "its_standard_error_over_the_cells": 0.01, "by_cell_at_300_k_w_per_m_k": {"1": 0.655, "2": 0.619, "3": 0.65, "4": 0.631, "5": 0.663, "6": 0.69}, "thermal_diffusivity_at_300_k_mm2_per_s": 0.32, "by_temperature_w_per_m_k": {"100 K": 0.369, "150 K": 0.484, "200 K": 0.559, "250 K": 0.612, "300 K": 0.652, "400 K": 0.706, "500 K": 0.741, "600 K": 0.765}, "notes_on_the_results": {"cautions": ["In cell 6, some interpolated modes away from Γ are imaginary, and are left out.", "In cell 6, halving or doubling the Gaussian changes the value at 100 K by 16%."]}}, "minimum_thermal_conductivity": {"method": "Cahill and Pohl's formula, for comparison, with the speeds of sound from Voigt's averages of VASP's r²SCAN+rVV10 elastic constants. For those a learned potential proposed how the ions follow a strain.", "known_error": "For about 75 oxides and nitrides, the value at 300 K was a median 1.0 times the measured one, and 0.7 to 1.6 for eight in ten. Such cells' Young's moduli average about a fifth under the measured ones, so the speeds are probably a tenth low.", "longitudinal_and_transverse_speeds_km_per_s": [5.45, 2.91], "at_300_k_w_per_m_k": 1.0, "at_high_temperature_w_per_m_k": 1.2}, "thermodynamics": {"method": "Our harmonic sums over the same r²SCAN+rVV10 modes of our DFT code, at constant volume.", "known_error": "They weren't checked against measurements. They leave out anharmonicity, expansion, the glass transition and the configurational entropy.", "heat_capacity_j_per_g_k": {"100 K": 0.239, "150 K": 0.362, "200 K": 0.461, "250 K": 0.543, "300 K": 0.61, "400 K": 0.713, "500 K": 0.783, "600 K": 0.831}, "vibrational_entropy_at_300_k_j_per_k_and_mole_of_atoms": 15.5, "zero_point_energy_mev_per_atom": 100.0}, "vibrations": {"method": "Our sums over the same harmonic r²SCAN+rVV10 modes and Allen–Feldman diffusivities of our DFT code, with the cells pooled. A participation ratio is 1 where all atoms share a mode's energy equally.", "known_error": "They weren't checked against measurements. In four cells of various glasses, VASP's wavenumbers agreed within about 5 cm⁻¹ (root mean square). So small a cell describes the lowest band poorly, and overstates a localised mode's participation ratio.", "columns": ["per cent of the modes", "their mean diffusivity in mm²/s", "per cent of the conductivity at 300 K", "their mean participation ratio at Γ", "per cent of the infrared intensity at Γ, by the Born charges of every cell"], "by_wavenumber_per_cm": {"0 to 100": [6.4, 0.711, 22.9, 0.28, 0.4], "100 to 200": [14.9, 0.456, 33.0, 0.34, 2.4], "200 to 300": [13.6, 0.303, 18.7, 0.38, 5.3], "300 to 400": [11.0, 0.224, 10.0, 0.34, 5.6], "400 to 500": [9.4, 0.208, 6.8, 0.34, 5.5], "500 to 600": [7.8, 0.16, 3.7, 0.26, 5.6], "600 to 700": [6.4, 0.099, 1.5, 0.19, 3.9], "700 to 800": [5.2, 0.095, 1.0, 0.16, 4.3], "800 to 900": [4.2, 0.096, 0.6, 0.15, 6.9], "900 to 1000": [5.9, 0.121, 0.8, 0.14, 12.1], "1000 to 1100": [5.2, 0.149, 0.7, 0.13, 13.3], "1100 to 1200": [2.9, 0.136, 0.2, 0.08, 8.2], "1200 to 1300": [2.3, 0.1, 0.1, 0.05, 7.5], "1300 to 1400": [2.4, 0.153, 0.1, 0.06, 9.4], "1400 to 1500": [1.8, 0.132, 0.1, 0.05, 6.5], "1500 to 1600": [0.5, 0.128, 0.0, 0.03, 2.7], "2000 to 2100": [0.1, 0.012, 0.0, 0.02, 0.3]}}, "dielectric_response": {"method": "Perturbation theory in r²SCAN+rVV10 by our DFT code, on a shifted 2×2×2 mesh, with the ions' part from the harmonic modes at Γ. One soft mode can dominate that part in a cell, so these are medians over every cell.", "known_error": "These weren't themselves checked against measurements. In 356 oxide cells both constants were a median 2% above those of a method in VASP, whose static constant erred by about 25% against measured oxides. That one was 1.6 to 1.8 times too high for five of nine films with much La or Zr, and only 0.4 to 0.6 of the four highest measured constants, those of Nb₂O₅, SrTa₂O₆, LaLuO₃ and a bismuth borate.", "electronic_dielectric_constant": 2.83, "static_dielectric_constant": 8.1, "mean_born_charges_e": {"B": 2.25, "O": -1.81, "Si": 3.27, "Y": 3.62}}, "notes_on_the_results": {"caution": ["In these cells, as last relaxed in r²SCAN+rVV10 by our DFT code, boron has only two neighbours within 2 Å at 1 of 85 sites. The learned potential's fast quench often leaves such atoms, which a real glass needn't have. In r²SCAN+rVV10, cells with them typically have a harmonic mode at 1,800 to 2,100 cm⁻¹, which cells without them lack."]}, "run_times": ["r²SCAN+rVV10 relaxation, perturbation theory with a field and Allen–Feldman sums in our DFT code, 6 runs (101 to 104 atoms): 388 to 544 s each on 16 vCPUs (AMD EPYC)."]}